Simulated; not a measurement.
{"material": "amorphous SiO₂/largely crystalline HfO₂ with an oxide layer of 75% Al and 25% Ce", "family": "dipole layers between amorphous silica and largely crystalline hafnia", "design": {"dopant": "Al", "codopant": "Ce", "share": 25}, "added_cations_1e14_per_cm2": {"Al": 5.44, "Ce": 1.81}, "method": "Learned potentials made this structure. NEP89 quenched the two films, and PET-MAD relaxed them, and then, with every mass set to 25 u, melted the middle of the stack at 5000 K, held it at 3200 K for 4.5 ps, cooled it to 1400 K in 9 ps and then to 100 K, and relaxed it. r²SCAN at 500 eV (PAW, Γ point, dipole correction) then relaxed it for up to 12 steps, towards 0.12 eV/Å. Atoms tagged 0 stayed where the potentials put them, and those tagged 2 moved as one body. The undoped stacks' and crystalline oxides' values were calculated beforehand in the DFT code, with the same PAW files. A threshold shift is the vacuum step of a blank, which is the same stack with a layer of HfO₂, less this stack's.", "check_against_measurements": "This method missed its check: for six elements, differences between mean shifts were 0.32 V off, where 0.25 was allowed and predicting no change gives 0.44. That supports a large change's direction, and not its size. The other quantities are unchecked. Measured with Al alone, in other stacks: +40 mV for each 10¹⁴/cm² (Suarez-Segovia et al., IEEE Electron Device Letters), and +0.12 V for 0.56 nm of its oxide (Zheng et al., IEEE Transactions on Electron Devices, 2022). No measured shift was compared for Ce.", "limits": "There is no silicon channel, gate metal or fixed charge, and the layer was put at the interface by hand. The potentials have no explicit long-range electrostatics. PET-MAD's energies favour large dipoles more than r²SCAN's do, so it probably exaggerates differences between layers. The slab's free faces can set its gap. The melt's height is fixed by an assumed volume for each oxide, which the added thickness mostly repeats.", "note": "This is one small glass. Its step scatters from glass to glass by 0.6 to 1.2 V, depending on the layer, so only the mean of many is a prediction. A state's shares are as the DFT code divides it among the atoms, and another division would give other shares.", "zero_of_the_shifts": "The blank only adds HfO₂ to HfO₂, which should shift nothing, yet its vacuum step lies 0.26 ± 0.05 V from that of the stack with no layer, for an unknown cause. So the zero of these shifts is unsure by about that much, and those from the blank were mostly more negative than the measured ones. This layer's mean shift is negative from the blank and positive from the stack with no layer, so the calculation doesn't show which way it moves a threshold.", "threshold_shift_of_all_cells_V": {"mean": -0.021, "standard_error": 0.073, "cells": 122, "mean_from_the_stack_with_no_layer": 0.248}, "r2SCAN": {"vacuum_step_hafnia_less_silica_eV": -1.087, "slab_gap_eV": 1.627, "highest_filled_state_shares": {"Si": 0.0, "O": 0.95, "Hf": 0.05, "Al": 0.0, "Ce": 0.0}, "lowest_empty_state_shares": {"Si": 0.0, "O": 0.04, "Hf": 0.0, "Al": 0.0, "Ce": 0.95}, "threshold_shift_V": -0.454, "largest_force_left_eV_per_angstrom": 0.077, "dopants": {"Al": {"effective_coordination_number": 3.81, "oxygen_bond_angstrom": 1.768, "share_of_its_oxygens_on_Si": 0.41, "share_of_its_oxygens_on_Hf": 0.47}, "Ce": {"effective_coordination_number": 5.36, "oxygen_bond_angstrom": 2.258, "share_of_its_oxygens_on_Si": 0.58, "share_of_its_oxygens_on_Hf": 0.5}}, "Si_O_Si_bridges": 40, "oxygens_on_one_Si": 16, "O_O_bonds": 0}, "structure_from_the_learned_potentials": {"cell_angstrom": [10.5, 10.5, 29.0], "elements": "Si O Si O O O O Si Si Si O Si Si O O O O O Si O O O Si Si O O Si O O Si Si O Si O O O O O Si O O Si O O O O O Si Si O O O O Si Si O O O O O O Si Si O O O O Si O Si O O O Hf Hf O Hf Hf O Hf Hf O O O O O O O O O Hf Hf Hf O O O O O O O Hf Hf Hf Hf O O O O Hf O O O Hf O O Hf O O O O O Hf O O O O O Hf O O O O Hf O Hf Hf Hf Hf O O O O O Hf Al O Al Ce O O Al O Al O Ce Al O O O O O O O Al O", "tags": "111110010000110110011101010101100001001110000101001011000001110010111011222111211211211111222111121211121212111112122212112122121112111112111221111111111111111111111", "positions_angstrom": [[6.492, 6.606, 9.8], [4.325, 8.076, 15.46], [0.314, 3.876, 10.22], [1.69, 8.813, 15.326], [7.245, 0.246, 9.9], [4.228, 0.771, 6.072], [3.615, 0.023, 8.426], [0.153, 6.712, 10.299], [8.544, 1.323, 6.188], [1.654, 8.799, 6.692], [7.317, 7.693, 6.169], [6.32, 3.353, 6.224], [7.961, 4.047, 10.632], [7.08, 2.896, 9.998], [10.498, 6.438, 8.613], [6.96, 5.308, 10.658], [9.289, 4.087, 9.699], [3.289, 8.769, 6.523], [4.272, 9.977, 7.042], [6.906, 7.762, 10.842], [2.208, 3.325, 14.49], [7.432, 6.213, 13.189], [1.027, 1.058, 5.903], [5.67, 2.878, 9.223], [3.034, 5.487, 8.089], [4.978, 1.618, 9.929], [7.544, 6.204, 6.812], [9.262, 6.908, 11.147], [8.376, 9.32, 8.052], [5.976, 0.674, 10.81], [0.755, 3.715, 15.03], [3.107, 3.1, 7.198], [0.102, 6.146, 7.033], [7.594, 2.522, 5.639], [7.888, 10.376, 5.772], [8.128, 8.663, 12.911], [9.104, 5.886, 6.505], [1.35, 9.315, 8.234], [0.373, 0.948, 10.97], [9.801, 0.357, 9.929], [1.126, 7.93, 10.77], [2.081, 4.222, 7.733], [1.308, 1.248, 7.509], [0.946, 4.78, 6.726], [2.177, 1.953, 5.125], [0.353, 2.544, 11.175], [8.712, 1.345, 7.832], [6.117, 1.501, 13.792], [7.343, 9.203, 6.772], [6.665, 4.953, 6.231], [0.947, 4.499, 16.463], [1.139, 9.95, 5.645], [5.131, 9.883, 11.195], [3.92, 5.546, 9.493], [8.544, 0.18, 8.956], [5.803, 9.532, 7.164], [6.145, 2.661, 7.702], [0.892, 7.412, 6.384], [7.179, 6.339, 8.39], [8.419, 3.727, 12.138], [1.365, 3.581, 9.037], [8.329, 8.597, 14.531], [2.012, 0.276, 8.62], [4.918, 3.121, 5.387], [3.303, 5.7, 10.966], [10.025, 1.533, 5.543], [1.815, 0.5, 10.221], [7.938, 7.299, 12.037], [4.76, 4.165, 9.42], [3.613, 2.255, 5.898], [4.944, 6.797, 9.398], [4.818, 7.519, 13.064], [2.075, 9.574, 22.026], [9.081, 7.902, 23.156], [0.342, 5.466, 21.548], [0.375, 6.17, 19.677], [9.04, 2.552, 21.015], [8.997, 1.079, 16.094], [9.09, 4.476, 22.054], [5.573, 6.423, 14.932], [5.59, 7.658, 19.318], [7.332, 6.657, 23.284], [6.389, 1.456, 12.193], [5.415, 3.994, 18.315], [5.579, 1.51, 22.73], [1.967, 9.413, 18.099], [7.31, 8.705, 19.724], [2.189, 6.608, 17.636], [3.687, 0.16, 16.611], [6.875, 8.23, 15.259], [3.822, 0.175, 22.563], [7.323, 0.174, 22.575], [5.578, 7.911, 23.15], [5.577, 1.238, 19.074], [3.891, 3.513, 20.583], [3.822, 8.791, 19.742], [2.053, 1.274, 19.005], [3.833, 9.097, 23.866], [9.007, 1.302, 18.285], [9.082, 1.506, 22.746], [0.228, 0.09, 18.778], [3.678, 5.024, 17.926], [3.814, 0.142, 18.84], [3.842, 5.469, 21.546], [3.875, 6.208, 19.607], [2.08, 1.51, 22.728], [7.393, 6.138, 19.51], [2.07, 7.003, 21.35], [7.02, 4.962, 17.83], [3.786, 1.018, 20.747], [9.77, 6.574, 17.562], [7.062, 0.39, 16.688], [2.124, 2.58, 20.624], [5.592, 4.483, 22.043], [8.824, 4.059, 18.001], [0.32, 0.172, 22.573], [5.572, 7.002, 21.344], [3.831, 6.655, 23.287], [7.016, 5.158, 15.731], [0.327, 9.092, 23.875], [5.542, 9.363, 18.057], [7.326, 0.063, 18.743], [7.321, 9.095, 23.875], [4.154, 4.975, 15.936], [2.091, 4.48, 22.045], [0.332, 6.651, 23.293], [7.538, 0.978, 20.691], [7.346, 5.467, 21.546], [0.192, 3.583, 20.274], [9.091, 9.362, 18.152], [0.481, 0.54, 16.709], [5.58, 9.575, 22.014], [5.483, 9.696, 16.066], [0.336, 8.739, 19.829], [0.182, 4.66, 18.334], [9.154, 7.678, 19.281], [5.588, 2.491, 20.839], [2.077, 7.906, 23.155], [10.453, 4.924, 14.24], [10.022, 2.64, 15.171], [0.088, 1.031, 20.672], [9.084, 6.999, 21.348], [9.075, 9.57, 22.029], [2.086, 7.706, 19.348], [3.638, 6.155, 12.596], [2.172, 3.969, 18.746], [1.625, 9.284, 11.72], [8.328, 4.249, 14.116], [7.499, 1.978, 14.561], [4.645, 5.059, 13.538], [2.954, 8.172, 14.303], [0.494, 0.001, 12.247], [4.813, 9.265, 12.721], [0.705, 5.286, 10.889], [0.608, 6.768, 15.76], [1.966, 10.108, 16.456], [7.334, 3.521, 20.49], [4.929, 2.435, 14.315], [2.345, 6.646, 13.751], [9.388, 7.42, 14.861], [8.956, 9.991, 14.996], [5.533, 10.395, 14.036], [2.985, 9.271, 12.855], [3.904, 3.804, 14.583], [5.637, 6.593, 17.568]]}, "structure_after_r2SCAN": {"cell_angstrom": [10.5, 10.5, 29.0], "elements": "Si O Si O O O O Si Si Si O Si Si O O O O O Si O O O Si Si O O Si O O Si Si O Si O O O O O Si O O Si O O O O O Si Si O O O O Si Si O O O O O O Si Si O O O O Si O Si O O O Hf Hf O Hf Hf O Hf Hf O O O O O O O O O Hf Hf Hf O O O O O O O Hf Hf Hf Hf O O O O Hf O O O Hf O O Hf O O O O O Hf O O O O O Hf O O O O Hf O Hf Hf Hf Hf O O O O O Hf Al O Al Ce O O Al O Al O Ce Al O O O O O O O Al O", "tags": "111110010000110110011101010101100001001110000101001011000001110010111011222111211211211111222111121211121212111112122212112122121112111112111221111111111111111111111", "positions_angstrom": [[6.497, 6.541, 9.807], [4.151, 7.89, 15.45], [0.326, 3.86, 10.216], [1.534, 8.597, 15.146], [7.229, 0.189, 9.877], [4.228, 0.771, 6.072], [3.615, 0.023, 8.426], [0.197, 6.718, 10.266], [8.544, 1.323, 6.188], [1.654, 8.799, 6.692], [7.317, 7.693, 6.169], [6.32, 3.353, 6.224], [7.983, 3.947, 10.58], [7.077, 2.812, 9.967], [10.498, 6.438, 8.613], [7.008, 5.226, 10.611], [9.311, 4.019, 9.652], [3.289, 8.769, 6.523], [4.272, 9.977, 7.042], [6.891, 7.679, 10.87], [2.122, 3.092, 14.201], [7.631, 6.02, 13.042], [1.027, 1.058, 5.903], [5.658, 2.828, 9.219], [3.034, 5.487, 8.089], [4.959, 1.567, 9.916], [7.544, 6.204, 6.812], [9.301, 6.984, 11.05], [8.376, 9.32, 8.052], [5.942, 0.579, 10.766], [0.688, 3.44, 14.806], [3.107, 3.1, 7.198], [0.102, 6.146, 7.033], [7.594, 2.522, 5.639], [7.888, 10.376, 5.772], [8.092, 8.538, 12.943], [9.104, 5.886, 6.505], [1.35, 9.315, 8.234], [0.368, 0.943, 10.988], [9.791, 0.378, 9.937], [1.194, 7.916, 10.721], [2.081, 4.222, 7.733], [1.308, 1.248, 7.509], [0.946, 4.78, 6.726], [2.177, 1.953, 5.125], [0.403, 2.536, 11.178], [8.712, 1.345, 7.832], [6.053, 1.323, 13.742], [7.343, 9.203, 6.772], [6.665, 4.953, 6.231], [0.92, 4.131, 16.282], [1.139, 9.95, 5.645], [5.096, 9.778, 11.118], [3.917, 5.494, 9.483], [8.544, 0.18, 8.956], [5.803, 9.532, 7.164], [6.145, 2.661, 7.702], [0.892, 7.412, 6.384], [7.179, 6.339, 8.39], [8.432, 3.521, 12.061], [1.393, 3.578, 9.044], [8.228, 8.428, 14.567], [2.012, 0.276, 8.62], [4.918, 3.121, 5.387], [3.253, 5.594, 10.932], [10.025, 1.533, 5.543], [1.809, 0.454, 10.231], [8.0, 7.225, 11.992], [4.757, 4.118, 9.411], [3.613, 2.255, 5.898], [4.945, 6.738, 9.437], [4.73, 7.381, 13.05], [1.892, 9.015, 21.812], [8.898, 7.344, 22.943], [0.159, 4.907, 21.334], [0.188, 5.628, 19.464], [8.849, 1.985, 20.766], [8.838, 0.976, 16.061], [8.908, 3.917, 21.84], [5.337, 6.194, 15.073], [5.407, 7.186, 19.109], [7.149, 6.098, 23.071], [6.362, 1.335, 12.156], [5.212, 3.563, 17.995], [5.396, 0.951, 22.517], [1.759, 8.955, 17.882], [7.128, 8.165, 19.546], [2.035, 6.195, 17.453], [3.511, -0.11, 16.512], [6.757, 8.017, 15.236], [3.639, -0.384, 22.35], [7.14, -0.385, 22.361], [5.396, 7.352, 22.936], [5.388, 0.782, 18.917], [3.7, 2.996, 20.326], [3.649, 8.296, 19.537], [1.888, 0.784, 18.855], [3.651, 8.538, 23.653], [8.856, 0.888, 18.344], [8.899, 0.947, 22.533], [0.049, -0.395, 18.633], [3.407, 4.5, 17.763], [3.652, -0.316, 18.676], [3.659, 4.91, 21.333], [3.713, 5.691, 19.384], [1.898, 0.951, 22.515], [7.252, 5.577, 19.28], [1.887, 6.445, 21.136], [6.86, 4.468, 17.591], [3.608, 0.518, 20.577], [9.576, 6.038, 17.378], [6.908, 0.171, 16.639], [1.927, 2.034, 20.488], [5.409, 3.924, 21.83], [8.645, 3.436, 17.427], [0.138, -0.387, 22.36], [5.389, 6.444, 21.13], [3.648, 6.096, 23.074], [6.83, 4.86, 15.554], [0.144, 8.533, 23.661], [5.397, 8.941, 17.893], [7.173, -0.422, 18.61], [7.138, 8.536, 23.661], [3.912, 4.703, 15.799], [1.908, 3.921, 21.831], [0.149, 6.093, 23.08], [7.323, 0.439, 20.517], [7.164, 4.908, 21.332], [-0.036, 3.053, 20.026], [8.909, 8.902, 18.01], [0.303, 0.282, 16.639], [5.398, 9.016, 21.801], [5.358, 9.504, 15.957], [0.159, 8.219, 19.647], [-0.046, 4.151, 18.07], [8.976, 7.156, 19.084], [5.393, 1.964, 20.671], [1.895, 7.347, 22.941], [10.426, 4.739, 14.116], [9.965, 2.374, 14.923], [-0.038, 0.509, 20.512], [8.902, 6.44, 21.135], [8.892, 9.011, 21.815], [1.907, 7.238, 19.173], [3.615, 6.009, 12.552], [1.911, 3.469, 18.539], [1.65, 9.305, 11.633], [8.259, 4.124, 14.01], [7.391, 1.821, 14.552], [4.609, 4.886, 13.474], [2.881, 8.025, 14.186], [0.498, -0.031, 12.241], [4.791, 9.101, 12.624], [0.668, 5.276, 10.895], [0.584, 6.48, 15.6], [1.784, 9.848, 16.328], [7.15, 2.985, 20.238], [4.822, 2.214, 14.227], [2.301, 6.462, 13.69], [9.316, 7.278, 14.921], [8.789, 9.856, 15.019], [5.502, 10.208, 13.951], [2.972, 9.18, 12.789], [3.798, 3.586, 14.395], [5.556, 6.221, 17.307]]}, "run_times": ["melt and quench of 2 cells with the learned potential PET-MAD, 64 runs (165 atoms): 2,062 to 5,563 s each on 4 vCPUs (AMD EPYC, Intel Xeon).", "r²SCAN relaxation, 128 runs (165 atoms): 349 to 7,947 s each on 16 vCPUs (AMD EPYC, Intel Xeon).", "HSE06 single point, 4 runs (165 atoms): 695 to 924 s each on 16 vCPUs (AMD EPYC)."]}